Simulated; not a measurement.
{"formula": "Rb2PtI4Br2", "space_group": "I4/mmm", "property": "orbital make-up of the electronic states", "method": {"name": "r²SCAN+rVV10, with Löwdin's projections of the states", "program": "our DFT code", "known_error": "In our tests on 61 crystals, our DFT code and VASP agreed within 0.05 eV on a centre and 1 point on a share nine times in ten, but another choice of orbitals often changes a share by 10 to 60% of itself, and typically moves a centre by 0.1 eV, or by 0.3 for an early metal's d and 0.7 for a metal's p."}, "notes": ["Our DFT code projects the states on free atoms' orbitals, made orthogonal by Löwdin's method, and our own script averages over energy, so counts and shares are approximate.", "A shell's centre is the mean energy of the middle 80% of its filled states, over all its element's atoms, and its marks are the means around their 10% and 90% points. Its count includes its share of the bonds, so a formally empty shell has one too.", "Energies are from the valence-band top, and states are counted down to −12 eV, or −17 for Rb 4p, I 5p and Br 4p. A shell may have gaps between its marks, so its centre is a mean and needn't be a level. Weight in a distant band can pull a mark far out, and the centre too.", "The shares of the highest filled and the lowest empty state are means over any states that are degenerate with them. Those within 0.3 eV can differ, since a flatter band nearby can outweigh that state.", "The rest of the states lies in shells that aren't named, such as most elements' outer s, or in no orbital, as between the atoms. Most metals' empty p shells aren't projected on, so their neighbours' counts and shares take in part of that weight.", "These states are calculated without spin–orbit coupling, which would split Br 4p, I 5p, Pt 5d and Rb 4p."], "caution": "The crystal's structure or ground state is in some doubt; see the notes after the results.", "values": {"filled_shells": {"Rb 4p": {"electrons_per_atom": 6.0, "centre_eV": -10.22, "lower_mark_eV": -10.3, "upper_mark_eV": -10.2}, "Pt 5d": {"electrons_per_atom": 8.4, "centre_eV": -3.81, "lower_mark_eV": -4.9, "upper_mark_eV": -1.3}, "I 5p": {"electrons_per_atom": 5.3, "centre_eV": -1.79, "lower_mark_eV": -4.3, "upper_mark_eV": -0.6}, "Br 4p": {"electrons_per_atom": 5.4, "centre_eV": -2.28, "lower_mark_eV": -4.7, "upper_mark_eV": -0.8}}, "shares_within_0.3_eV_of_the_valence_band_top_percent": {"I 5p": 99, "Br 4p": 1, "the rest": 1}, "shares_within_0.3_eV_of_the_conduction_band_bottom_percent": {"I 5p": 45, "Pt 5d": 34, "Br 4p": 13, "the rest": 8}, "shares_of_the_highest_filled_state_percent": {"I 5p": 100}, "shares_of_the_lowest_empty_state_percent": {"I 5p": 50, "Pt 5d": 36, "Br 4p": 6, "the rest": 8}}, "structure": {"cell": {"a": 7.81, "c": 10.7}, "sites": [["Rb", "4d", 0, 0.5, 0.25], ["Pt", "2a", 0, 0, 0], ["I", "8h", 0.2428, 0.2428, 0], ["Br", "4e", 0, 0, 0.2332]], "relaxed_in": "r²SCAN+rVV10", "starting_structure": "a calculated one from the Alexandria database"}, "ground_state": {"method": "r²SCAN+rVV10", "program": "our DFT code", "energy_above_hull_meV_per_atom": 8, "magnetic_order": "none"}, "notes_on_the_results": {"notes": ["The highest energy at which Rb 4p holds most of the states is −10.15 eV, and the next band begins 4.45 eV above that.", "The remaining notes are on the crystal's structure and ground state.", "In r²SCAN+rVV10, a gap as narrow as this crystal's is often half the real one, or less."]}, "run_times": {"this_property": ["Our DFT code, r²SCAN+rVV10 single point with density of states (9 atoms, 6×6×6 k-mesh, 10×10×10 k-mesh for the density of states): 46 s on 16 vCPUs (Intel Xeon)."]}}